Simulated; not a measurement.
{"formula": "Ge2ON2", "space_group": "Imm2", "property": "band gap", "method": {"name": "HSE06, without phonons or spin–orbit coupling, but for the values that name the coupling", "program": "dft"}, "notes": ["Coordinates of k are in the reciprocal axes of the conventional cell."], "caution": "The crystal's structure or ground state is in some doubt; see the notes after the results.", "values": {"band_gap_eV": 4.25, "gap_type": "indirect", "valence_top_at": "zone-boundary point k = (0, 1, 0)", "conduction_bottom_at": "Γ", "least_direct_gap_eV": 4.62, "least_direct_gap_at": "Γ", "band_gap_with_spin_orbit_eV": 4.25}, "structure": {"cell": {"a": 3.067, "b": 9.223, "c": 4.873}, "sites": [["Ge", "4d", 0, 0.1756, 0], ["O", "2a", 0, 0, 0.1405], ["N", "4d", 0, 0.2948, 0.3039]], "relaxed_in": "r²SCAN", "starting_structure": "a calculated one from the Alexandria database"}, "ground_state": {"method": "r²SCAN", "program": "dft", "energy_above_hull_meV_per_atom": 31, "band_gap_eV": 3.23, "magnetic_order": "none"}, "notes_on_the_results": {"notes": ["Spin–orbit coupling doesn't change the gap in r²SCAN on this structure, and so is taken not to change HSE06's.", "The remaining notes are on the crystal's structure and ground state.", "Another structure of this formula, a measured one (COD 1001224) in space group Cmc2_1, lies 26 meV per atom below the crystal."], "on_the_method": {"known_error": "In our tests on crystals other than halides to which it gave 4 to 6 eV, HSE06 missed 14 measured band gaps by 0.4 eV on average, nearly always too narrow, and 28 edges of absorption by as much, either way."}}, "run_times": {"this_property": ["HSE06 single point with band energies (5 atoms, 72 k-points, bands at 1 k-point): 8 s on 16 vCPUs (AMD EPYC).", "r²SCAN+SOC single point with band energies (5 atoms, 128 k-points, with a search for the band edges over many further k-points): 7 s on 16 vCPUs (AMD EPYC).", "Together these used 4.0 vCPU-minutes.", "Of these, the runs added for a study of the band edges with spin–orbit coupling (methods run: r²SCAN+SOC) used 1.9 vCPU-minutes.", "A calculation may also rest on runs that weren't added for it."]}}